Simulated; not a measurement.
{"material": "Nb₃Ir on 3C-SiC(110)", "family": "contacts to silicon carbide", "design": {"semiconductor": "3C-SiC", "face": "(110)", "contact": "Nb3Ir"}, "name": "Nb₃Ir on 3C-SiC(110)", "semiconductor": "3C-SiC", "semiconductor_face": "(110)", "contact": "Nb3Ir", "contact_structure": "relaxed from COD 4124664", "contact_space_group": "Pm-3n", "spin": "none, so any magnetic order is left out", "terminating_element": null, "segregated_element": null, "method": "Periodic cells of alternating semiconductor and contact, each with two interfaces and its own orientation of the contact, which takes the strain. The learned potential PET-MAD chose each cell's endings and arrangement. Our DFT code then relaxed all but the semiconductor's middle in r²SCAN (PAW, 480 eV). A barrier joins r²SCAN's Fermi level to the bulk's HSE06 band edges through the electrostatic potential in that middle, with spin–orbit coupling in the valence edge. It and the interface energy are means of the cell's two interfaces. The interface energy is against the bulk semiconductor and the strained contact, whose strain energy is the learned potential's, at the chemical potentials given, which are in the middle of any range that is left free, and against the pure element for any added atoms. That with no reservoir has each cell at the potentials that favour it least, of those that the two crystals allow. A relaxation has settled once its forces are under 0.12 eV/Å and the next step promises under 0.03 eV, or once they are under 0.35 eV/Å and two steps have gained under 0.03 eV.", "check_against_measurements": {"summary": "This method failed its comparison with measurements on such contacts. Against 8 published barriers of cleanly laid or reacted contacts on bare 6H-SiC, it was 0.39 eV off (root mean square), and 0.18 eV too high on average. Seven more, on oxygen-covered 3C-SiC, were 0.71 eV too low. Over all 15, the difference between two contacts was 0.51 eV off, which is worse than the 0.41 eV of predicting none, and had the right sign in only 12 of 23 pairs that differ by 0.2 eV or more. Most compounds, and interface energies, are unchecked. The calculated gaps are 0.11 to 0.14 eV under the measured ones in Hara's thesis (Kyoto University). So these values are this method's, and aren't known to be a real contact's.", "properties": {}}, "notes": ["with one cell, the barrier is that of the arrangement found, and another search could give a different one", "every interface is clean and at 0 K; the search lets the outer 3 to 4 Å of each crystal mix, which for a reactive metal can take up most or all of the contact, as that may be only 11 Å thick", "the search is short and can miss the lowest arrangement, and the barriers have no image lowering or band bending", "the k-mesh is shifted to leave out the zone's centre, so states at a band's very edge aren't sampled; a negative barrier means that the Fermi level lies in the band, and its size is rough", "VASP supplied the band edges' small steps from the k-mesh to the true extrema, and the spin–orbit shift"], "caution": "Some of these results are doubtful; see the notes after them.", "electron_barrier_eV": 0.15, "hole_barrier_eV": 2.07, "hse06_band_gap_eV": 2.22, "interface_energy_J_per_m2": 1.94, "interface_energy_with_no_reservoir_J_per_m2": 2.33, "values_are": "means over the cells", "cells_without_a_result": 0, "barrier_standard_error_eV": 0.27, "barrier_standard_error_is": "from the 0.27 eV by which such a contact's cells usually scatter", "chemical_potentials_against_the_elements_eV": {"Si": -0.36, "C": -0.36, "Nb": -0.33, "Ir": -0.98}, "cells": [{"contact_face": "(110)", "contact_strains_percent": [3.6, 3.6], "area_angstrom2": 40.2, "formula": "C44Ir6Nb23Si45", "electron_barrier_eV": 0.15, "hole_barrier_eV": 2.07, "interface_energy_J_per_m2": 1.94, "rough_electron_barriers_at_the_semiconductors_upper_and_lower_faces_from_the_field_in_its_middle_eV": [0.36, -0.06], "k_mesh": [6, 4, 1], "largest_force_eV_per_angstrom": 0.061, "relaxation_settled": true, "thickest_mixed_layer_angstrom": 0.5, "contact_atoms": 29, "contact_atoms_over_3.6_angstrom_from_the_semiconductors": 17, "structure_from_the_learned_potential": {"lattice_angstrom": [[3.079, 4.354, 0.0], [-6.157, 4.354, 0.0], [1.717, 0.173, 35.713]], "species": ["Ir", "Ir", "Nb", "Nb", "Nb", "Nb", "Si", "Nb", "Si", "C", "Si", "C", "Si", "C", "C", "Si", "C", "Si", "Si", "C", "C", "Si", "C", "C", "Si", "Si", "Si", "C", "Si", "C", "Si", "C", "Si", "C", "Si", "C", "Si", "C", "Si", "C", "Si", "C", "Si", "C", "Si", "C", "Si", "C", "Si", "C", "Si", "C", "Si", "C", "Si", "C", "Si", "C", "Si", "C", "Si", "C", "Si", "C", "Si", "C", "Si", "C", "Si", "C", "Si", "C", "Si", "C", "Si", "Si", "C", "Si", "C", "C", "Si", "C", "C", "C", "Si", "Si", "C", "Si", "Si", "Si", "C", "C", "Si", "C", "Si", "C", "Nb", "Nb", "Nb", "Nb", "Nb", "Nb", "Ir", "Ir", "Nb", "Nb", "Nb", "Nb", "Nb", "Nb", "Ir", "Ir", "Nb", "Nb", "Nb", "Nb", "Nb", "Nb"], "cartesian_positions_angstrom": [[-1.043, 2.058, -13.81], [-2.517, 6.552, -13.738], [1.276, 3.728, -12.667], [-4.928, 4.862, -12.354], [-1.73, 4.375, -12.13], [-0.167, 6.542, -11.856], [-0.638, 2.134, -11.499], [-3.094, 6.634, -11.052], [0.036, 4.342, -10.049], [-1.531, 5.402, -10.035], [-0.007, 0.171, -10.006], [-1.566, 1.211, -10.002], [-3.183, 4.161, -10.003], [-4.565, 5.428, -9.948], [-3.074, 7.598, -8.548], [-1.53, 6.488, -8.475], [0.012, 3.272, -8.48], [1.529, 2.185, -8.463], [-1.546, 2.21, -8.433], [-3.094, 3.228, -8.396], [-4.62, 5.445, -6.935], [-6.15, 4.348, -6.954], [-1.527, 1.084, -6.935], [-1.55, 5.429, -6.931], [0.005, 4.361, -6.924], [-3.091, 4.353, -6.899], [-1.541, 6.528, -5.384], [-3.08, 3.258, -5.382], [-4.622, 6.532, -5.384], [-3.078, 7.617, -5.411], [-1.535, 2.175, -5.38], [0.0, 3.268, -5.396], [-3.079, 4.354, -3.848], [-1.539, 5.442, -3.848], [-6.157, 4.354, -3.848], [-4.618, 5.442, -3.848], [0.0, 4.354, -3.848], [-1.539, 1.088, -3.848], [-1.539, 6.531, -2.309], [-3.079, 3.265, -2.309], [-4.618, 6.531, -2.309], [-3.079, 7.619, -2.309], [-1.539, 2.177, -2.309], [0.0, 3.265, -2.309], [-3.079, 4.354, -0.77], [-1.539, 5.442, -0.77], [-6.157, 4.354, -0.77], [-4.618, 5.442, -0.77], [0.0, 4.354, -0.77], [-1.539, 1.088, -0.77], [-1.539, 6.531, 0.77], [-3.079, 3.265, 0.77], [-4.618, 6.531, 0.77], [-3.079, 7.619, 0.77], [-1.539, 2.177, 0.77], [0.0, 3.265, 0.77], [-3.079, 4.354, 2.309], [-1.539, 5.442, 2.309], [-6.157, 4.354, 2.309], [-4.618, 5.442, 2.309], [0.0, 4.354, 2.309], [-1.539, 1.088, 2.309], [-1.539, 6.531, 3.848], [-3.079, 3.265, 3.848], [-4.618, 6.531, 3.848], [-3.079, 7.619, 3.848], [-1.539, 2.177, 3.848], [0.0, 3.265, 3.848], [-3.079, 4.352, 5.393], [-1.539, 5.439, 5.392], [-6.156, 4.355, 5.378], [-4.617, 5.441, 5.386], [-0.001, 4.348, 5.398], [-1.541, 1.087, 5.391], [1.542, 2.179, 6.918], [-1.542, 2.173, 6.928], [-3.075, 7.617, 6.913], [-1.539, 6.524, 6.927], [-3.078, 3.26, 6.946], [-0.002, 3.263, 6.948], [-0.001, 0.018, 8.424], [-4.604, 5.426, 8.451], [1.524, 5.424, 8.465], [-1.54, 5.435, 8.482], [-3.081, 4.34, 8.49], [-0.002, 4.328, 8.531], [-3.089, 7.657, 9.944], [-4.585, 6.53, 9.966], [-1.526, 2.168, 9.973], [-1.585, 6.566, 9.983], [0.013, 3.203, 10.014], [-3.038, 3.276, 10.083], [2.997, 4.324, 11.526], [-4.533, 5.552, 11.58], [-2.712, 4.539, 11.609], [-1.434, 1.253, 11.625], [-0.357, 6.214, 12.205], [0.038, 2.792, 12.217], [-3.198, 6.682, 13.356], [-4.634, 4.448, 13.495], [1.486, 5.05, 13.882], [-1.633, 3.984, 14.002], [-0.799, 6.577, 15.005], [0.69, 2.355, 15.026], [-3.074, 5.025, 15.938], [-3.168, 8.31, 15.923], [-0.037, 4.477, 16.697], [-1.593, 2.3, 16.682], [-1.573, 7.196, 17.638], [-4.691, 6.127, 17.642], [2.257, 4.475, 18.526], [-2.357, 4.478, 18.534], [-0.056, 2.857, 19.393], [-0.069, 6.117, 19.394], [-3.117, 6.656, 20.378], [-4.649, 4.471, 20.344], [1.529, 5.006, 21.156], [-1.657, 3.956, 21.197]]}, "structure_relaxed_in_r2scan": {"lattice_angstrom": [[3.079, 4.354, 0.0], [-6.157, 4.354, 0.0], [1.729, 0.211, 35.658]], "species": ["Ir", "Ir", "Nb", "Nb", "Nb", "Nb", "Si", "Nb", "Si", "C", "Si", "C", "Si", "C", "C", "Si", "C", "Si", "Si", "C", "C", "Si", "C", "C", "Si", "Si", "Si", "C", "Si", "C", "Si", "C", "Si", "C", "Si", "C", "Si", "C", "Si", "C", "Si", "C", "Si", "C", "Si", "C", "Si", "C", "Si", "C", "Si", "C", "Si", "C", "Si", "C", "Si", "C", "Si", "C", "Si", "C", "Si", "C", "Si", "C", "Si", "C", "Si", "C", "Si", "C", "Si", "C", "Si", "Si", "C", "Si", "C", "C", "Si", "C", "C", "C", "Si", "Si", "C", "Si", "Si", "Si", "C", "C", "Si", "C", "Si", "C", "Nb", "Nb", "Nb", "Nb", "Nb", "Nb", "Ir", "Ir", "Nb", "Nb", "Nb", "Nb", "Nb", "Nb", "Ir", "Ir", "Nb", "Nb", "Nb", "Nb", "Nb", "Nb"], "cartesian_positions_angstrom": [[-1.093, 2.084, -13.823], [-2.555, 6.499, -13.714], [1.241, 3.711, -12.635], [-4.917, 4.848, -12.355], [-1.705, 4.363, -12.062], [-0.182, 6.522, -11.849], [-0.651, 2.051, -11.534], [-3.115, 6.603, -11.027], [0.078, 4.335, -10.091], [-1.516, 5.416, -10.043], [-0.039, 0.152, -10.033], [-1.556, 1.24, -9.984], [-3.227, 4.124, -10.013], [-4.58, 5.403, -9.942], [-3.073, 7.596, -8.537], [-1.532, 6.479, -8.476], [0.02, 3.298, -8.488], [1.526, 2.182, -8.472], [-1.537, 2.234, -8.427], [-3.096, 3.229, -8.39], [-4.622, 5.446, -6.931], [-6.15, 4.35, -6.955], [-1.521, 1.094, -6.93], [-1.548, 5.427, -6.924], [0.012, 4.369, -6.934], [-3.092, 4.354, -6.903], [-1.54, 6.527, -5.387], [-3.08, 3.26, -5.378], [-4.622, 6.532, -5.388], [-3.078, 7.617, -5.408], [-1.532, 2.178, -5.383], [0.003, 3.272, -5.395], [-3.079, 4.354, -3.848], [-1.539, 5.442, -3.848], [-6.157, 4.354, -3.848], [-4.618, 5.442, -3.848], [0.0, 4.354, -3.848], [-1.539, 1.088, -3.848], [-1.539, 6.531, -2.309], [-3.079, 3.265, -2.309], [-4.618, 6.531, -2.309], [-3.079, 7.619, -2.309], [-1.539, 2.177, -2.309], [0.0, 3.265, -2.309], [-3.079, 4.354, -0.77], [-1.539, 5.442, -0.77], [-6.157, 4.354, -0.77], [-4.618, 5.442, -0.77], [0.0, 4.354, -0.77], [-1.539, 1.088, -0.77], [-1.539, 6.531, 0.77], [-3.079, 3.265, 0.77], [-4.618, 6.531, 0.77], [-3.079, 7.619, 0.77], [-1.539, 2.177, 0.77], [0.0, 3.265, 0.77], [-3.079, 4.354, 2.309], [-1.539, 5.442, 2.309], [-6.157, 4.354, 2.309], [-4.618, 5.442, 2.309], [0.0, 4.354, 2.309], [-1.539, 1.088, 2.309], [-1.539, 6.531, 3.848], [-3.079, 3.265, 3.848], [-4.618, 6.531, 3.848], [-3.079, 7.619, 3.848], [-1.539, 2.177, 3.848], [0.0, 3.265, 3.848], [-3.077, 4.354, 5.395], [-1.537, 5.44, 5.389], [-6.154, 4.356, 5.379], [-4.616, 5.443, 5.383], [0.002, 4.349, 5.4], [-1.538, 1.087, 5.39], [1.546, 2.181, 6.919], [-1.539, 2.176, 6.933], [-3.072, 7.621, 6.907], [-1.535, 6.526, 6.929], [-3.074, 3.261, 6.944], [0.0, 3.264, 6.946], [0.004, 0.022, 8.422], [-4.595, 5.426, 8.443], [1.527, 5.43, 8.468], [-1.532, 5.439, 8.479], [-3.072, 4.345, 8.489], [0.002, 4.328, 8.532], [-3.085, 7.656, 9.925], [-4.585, 6.53, 9.961], [-1.516, 2.169, 9.99], [-1.577, 6.57, 9.985], [0.024, 3.195, 10.005], [-3.034, 3.294, 10.095], [2.999, 4.279, 11.528], [-4.516, 5.559, 11.579], [-2.727, 4.551, 11.607], [-1.433, 1.208, 11.622], [-0.354, 6.225, 12.219], [0.027, 2.765, 12.234], [-3.227, 6.667, 13.38], [-4.643, 4.419, 13.479], [1.437, 5.055, 13.901], [-1.62, 4.016, 13.992], [-0.829, 6.618, 15.017], [0.684, 2.339, 15.024], [-3.097, 5.05, 15.926], [-3.21, 8.358, 15.897], [-0.063, 4.497, 16.7], [-1.614, 2.323, 16.686], [-1.614, 7.235, 17.629], [-4.68, 6.148, 17.633], [2.258, 4.508, 18.506], [-2.378, 4.497, 18.504], [-0.096, 2.878, 19.369], [-0.076, 6.128, 19.353], [-3.13, 6.66, 20.352], [-4.67, 4.476, 20.307], [1.502, 4.999, 21.091], [-1.676, 3.96, 21.175]]}}], "notes_on_the_results": {"notes": ["at electron barriers under 0.02 eV the Fermi level is inside r²SCAN's own conduction band, whose electrons may hold the barrier up", "the search could add or remove atoms at the chemical potentials given, as if from a reservoir, and the interface energy includes what that gained; had the two crystals been their only source, with pure elements left over, the same cells would give 2.33 J/m², or less if those elements reacted in turn"]}, "run_times": ["structure search with the learned potential PET-MAD (118 atoms): 507 s on 16 vCPUs (AMD EPYC).", "r²SCAN relaxation in our DFT code (118 atoms): 123 s on 16 vCPUs (Intel Xeon).", "r²SCAN single point in our DFT code (118 atoms): 355 s on 16 vCPUs (Intel Xeon)."]}